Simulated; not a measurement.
{"property": "capture of carriers at a defect's level", "host": "4H-SiC", "formula": "SiC", "space_group": "P6_3mc", "defect": "Ga on a site of Si next to vanadium (V, which isn't a vacancy) on a site of Si", "symbol": "Ga_Si–V_Si", "level": "(0/-1)", "lies_on": "the hexagonal site of Si and the quasi-cubic site of Si", "series": ["Capture at the levels of Ga_Si–V_Si in 4H-SiC", "Capture at the (0/-1) level of Ga_Si in 4H-SiC, alone and with a neighbouring defect", "Capture at the (0/-1) level of V_Si in 4H-SiC, alone and with a neighbouring defect"], "method": "Every value is calculated by DFT, and not measured, in our plane-wave PAW DFT code. Each is under its method's name: the screened hybrid HSE06; DD-r²SCAN, which is r²SCAN with a share of 1/ε∞ = 0.151 of unscreened exact exchange; the middle-range hybrid HISS; or plain r²SCAN, whose gap is too narrow. The cell has 160 sites, on r²SCAN's lattice, with a shifted 2×2×2 k-mesh and smooth cutoffs centred on 390 eV (HSE06, DD-r²SCAN, HISS and r²SCAN). Each charge's start came from a search of many sites, shapes and spins in r²SCAN and HSE06, on an earlier build. HSE06 relaxed those starts. To find two states that a downhill path joins, one charge's structure is then given the other charge and relaxed. Each method relaxed both states at those spins, and followed each along the line through the minima, with closed shells kept unpolarised. Lower electronic states were searched for at both minima's structures, and not at the other points. The points take a looser SCF tolerance than the default, which moved a test's energy by under 0.2 meV. Where the carrier leaves its orbital on the defect, the difference of the two curves is extended as a straight line. Levels have Kumagai and Oba's correction (Phys. Rev. B 89, 195205), and count from that method's own band edges. The ions beyond the cell are added, as a second vibration that a point charge displaces, to the relaxation energies, Huang–Rhys factors, light, barriers and cross-sections. Cross-sections follow Alkauskas, Yan and Van de Walle (Phys. Rev. B 90, 075202), on each method's anharmonic curves. All take HSE06's electron–phonon coupling with the bands within 26 meV of the edge, uncorrected for the cell's charge, and a point charge's Sommerfeld factor at HSE06's harmonic mean mass. That analysis is by our own code. There is no spin–orbit coupling, dispersion term, vibrational entropy or narrowing of the gap by vibrations.", "lab_check": {"result": "This kind missed most of the marks that were set before it was compared with measurements. Only its levels passed. The figures are HSE06's, mostly for Si, Ge and GaN, and no gate oxide or silicon nitride was checked.", "levels": "Passed in HSE06 and DD-r²SCAN, and missed in the other two. 55 of 57 were found, and missed by 0.13 eV on average (10% of the gap), and by up to 0.67. DD-r²SCAN's missed by 0.13, HISS's by 0.18 and r²SCAN's by 0.28. Differences within a host missed by 0.14 eV, which is 90% of their mean size, though those over 0.2 eV had the right sign in 93% of pairs. The only three in oxides (Ga₂O₃ and ZnO) were all about 0.4 eV too shallow (34 to 71% of their depth). HSE06's gaps of GaN and AlN are 8% too narrow, and the other hybrids' 5 to 16% too wide. Oxides' gaps may be further off.", "relaxation_energies": "Missed. 20 were too large by 0.17 eV on average (53% of the measured mean), as an offset and not a factor, and the other hybrids' were larger still. In GaN about 0.07 eV of that comes from how the measured ones are defined. Changes within a host were good to 28%, and those over 0.1 eV had the right sign in 96% of pairs. Ten phonon energies were 37% too low, largely as they leave out the ions beyond the cell.", "light": "Missed. All 16 energies were too low, by 0.45 eV on average (17%; DD-r²SCAN's missed by 12% and HISS's by 11%) and by up to 1.3 in ZnO, though changes over 0.2 eV within a host all had the right sign. Ten widths in GaN were within 11% on average, but their order was unreliable.", "cross_sections": "Missed badly. 30 of 44 got a value. The 16 that release under three times their relaxation energy were off by a median factor of 10, and by up to 10⁵. The other 14 were off by a median factor of about 6,000, and by up to 10¹⁰ or more, nearly all too low, as were all 7 at attractive centres.", "barriers": "Missed. The cross-sections' own had a value for only 11, which missed by 0.02 eV on average, or as much as their size. Of the 16 classical barriers on the curves, 8 were under 0.1 eV, and the rest were 0.12 to 2.3 eV. So a high barrier or a small cross-section here doesn't show that the real capture is slow."}, "known_error": "A random sample, of 69 levels of 25 defects, was repeated in HSE06 in a cell about twice as large, at one k-point. In gaps over 2 eV the levels moved by 0.3% of the gap on average, the relaxation energies by 1.5% of their mean and the barriers by 5% of theirs. In narrower gaps those were 1.3%, 7% and 27%, the last mostly in a few cases. Cross-sections typically moved under twofold, but at worst by over 10⁵ (in Ge). By the later, fuller set of those repeats, about one in nine distances between the minima, and one in seven Huang–Rhys factors, moved by 10% or more. Searching 26 crossings in all coordinates changed their barriers by about 20% of their mean, and lowered 5 by over 0.1 eV. In a small cell, VASP's HSE06 repeated 172 sums of the two relaxation energies to 0.3% of their mean in the wider gaps, and to 0.5% in the narrower. In one more it ended in another electronic state, and was 55% higher. A barrier that rests on an extended curve is rough. Searching 61 defects again, with three times the random moves, found a lower state at 7 of their 183 stable charges (4%).", "definitions": "Q is the mass-weighted distance along the straight line from the higher charge's minimum (x = 0) to the lower's (x = 1). A charge's relaxation energy is its energy at the other's structure above its own minimum. Its phonon energy is from the cell's curvature along Q about that minimum, and its Huang–Rhys factor counts the phonons in its relaxation. A barrier on the curves is the least classical energy at which the two states meet, with the carrier at its band's edge. Tunnelling or a crossing off the line can make a real activation energy far lower, and a repulsive centre's field adds to it. Marcus's is (released − λ)²/4λ, for the mean relaxation energy λ, where the two are within twofold. A capture is inverted if it releases more than the final charge's relaxation energy. Light's energies are vertical ones, between the level and that band's edge. They're given where they lie in the gap and both charges keep the carrier on the defect, and don't show that it glows. A width is at half height, for a Gaussian. It takes one vibration along the line for all those in the cell, and so is narrower than they would give wherever soft and stiff ones both take part. A cross-section is for direct capture by many phonons alone, into one final structure, and is the coefficient over √(3kT/m), with the density-of-states mass. It leaves out capture through excited or hydrogen-like states, other vibrations, Auger capture and light, so a real one can be far larger. The carrier is taken to be in its band, though many oxides trap holes by themselves. A host's atom between the sites, with an empty site beside it, has sometimes just swung aside by about 1 Å, with its bonds whole. A small v is a vacancy.", "band_gap_eV": {"HSE06": 3.14, "DD-r²SCAN": 3.5, "HISS": 3.68, "r²SCAN": 2.61}, "level_above_valence_band_eV": {"HSE06": 1.55, "DD-r²SCAN": 1.68, "HISS": 1.51, "r²SCAN": 1.45}, "distance_between_the_minima_u½Å": {"HSE06": 0.63, "DD-r²SCAN": 0.63, "HISS": 0.65, "r²SCAN": 0.6}, "longest_move_of_an_atom_Å": {"HSE06": 0.07, "DD-r²SCAN": 0.07, "HISS": 0.07, "r²SCAN": 0.06}, "part_of_each_relaxation_energy_from_ions_beyond_the_cell_eV": 0.09, "states": [{"charge": 0, "net_spin_μB": 0, "structure_in_HSE06": "One V lies on a 4-fold site of Si, with 4 C at 1.86 to 1.93 Å. Those two atoms are 3.12 Å apart.", "relaxation_energy_eV": {"HSE06": 0.35, "DD-r²SCAN": 0.36, "HISS": 0.39, "r²SCAN": 0.31}, "phonon_energy_meV": {"HSE06": 76, "DD-r²SCAN": 76, "HISS": 79, "r²SCAN": 74}, "Huang_Rhys_factor": {"HSE06": 4.2, "DD-r²SCAN": 4.2, "HISS": 4.6, "r²SCAN": 3.8}}, {"charge": -1, "net_spin_μB": 1, "structure_in_HSE06": "One Ga lies on a 4-fold site of Si, with 4 C at 1.99 to 2.02 Å. Those two atoms are 3.08 Å apart.", "relaxation_energy_eV": {"HSE06": 0.36, "DD-r²SCAN": 0.36, "HISS": 0.4, "r²SCAN": 0.32}, "phonon_energy_meV": {"HSE06": 76, "DD-r²SCAN": 75, "HISS": 78, "r²SCAN": 73}, "Huang_Rhys_factor": {"HSE06": 4.3, "DD-r²SCAN": 4.4, "HISS": 4.8, "r²SCAN": 3.9}}], "electron_capture": {"reaction": "Ga_Si–V_Si(0) + e⁻ → Ga_Si–V_Si(-1)", "centre": "neutral", "energy_released_eV": {"HSE06": 1.59, "DD-r²SCAN": 1.82, "HISS": 2.18, "r²SCAN": 1.15}, "Marcus's_barrier_eV": {"HSE06": 1.07, "DD-r²SCAN": 1.48, "HISS": 1.99, "r²SCAN": 0.56}, "emitted_light_eV": {"HSE06": 1.23, "DD-r²SCAN": 1.46, "HISS": 1.77, "r²SCAN": 0.84}, "its_width_at_0_K_eV": {"HSE06": 0.42, "DD-r²SCAN": 0.42, "HISS": 0.45, "r²SCAN": 0.39}, "absorbed_light_that_frees_the_carrier_eV": {"HSE06": 1.95, "DD-r²SCAN": 2.18, "HISS": 2.57, "r²SCAN": 1.47}, "doubts_on_the_cross_section": "In HSE06 the capture releases over three times its relaxation energy, where one vibration gives far too little, and other routes usually take over.", "direct_multiphonon_cross_section_at_300_K_cm²": {"HSE06": 1.3e-21, "DD-r²SCAN": 3.7e-23, "HISS": "under 1e-24", "r²SCAN": 1.7e-19}, "in_HSE06": {"coupling_eV_per_u½Å": 0.012, "coupling_taken_at": "Ga_Si–V_Si(-1)", "Sommerfeld_factor_at_300_K": 1.0, "coefficient_at_300_K_cm³_per_s": 2.7e-14, "cross_section_cm²": {"150 K": 1.3e-21, "450 K": 2.3e-21}, "its_activation_energy_near_300_K_eV": 0.02}}, "hole_capture": {"reaction": "Ga_Si–V_Si(-1) + h⁺ → Ga_Si–V_Si(0)", "centre": "attractive", "energy_released_eV": {"HSE06": 1.55, "DD-r²SCAN": 1.68, "HISS": 1.51, "r²SCAN": 1.45}, "Marcus's_barrier_eV": {"HSE06": 0.99, "DD-r²SCAN": 1.22, "HISS": 0.77, "r²SCAN": 1.02}, "emitted_light_eV": {"HSE06": 1.19, "DD-r²SCAN": 1.33, "HISS": 1.11, "r²SCAN": 1.14}, "its_width_at_0_K_eV": {"HSE06": 0.41, "DD-r²SCAN": 0.41, "HISS": 0.43, "r²SCAN": 0.39}, "absorbed_light_that_frees_the_carrier_eV": {"HSE06": 1.91, "DD-r²SCAN": 2.05, "HISS": 1.91, "r²SCAN": 1.77}, "doubts_on_the_cross_section": "In HSE06 the capture releases over three times its relaxation energy, where one vibration gives far too little, and other routes usually take over. An attractive centre often captures much faster through its hydrogen-like states.", "direct_multiphonon_cross_section_at_300_K_cm²": {"HSE06": 9.6e-20, "DD-r²SCAN": 1.1e-20, "HISS": 6.1e-19, "r²SCAN": 1e-19}, "its_range_among_the_hybrids_in_decades": 1.7, "in_HSE06": {"coupling_eV_per_u½Å": 0.018, "coupling_taken_at": "Ga_Si–V_Si(0)", "Sommerfeld_factor_at_300_K": 13.0, "coefficient_at_300_K_cm³_per_s": 8.8e-13, "cross_section_cm²": {"150 K": 1.3e-19, "450 K": 1.3e-19}, "its_activation_energy_near_300_K_eV": 0.01}}, "agreement_between_methods": {"the_level_lies": {"in the gap's lower half": "HSE06, DD-r²SCAN and HISS", "in the gap's upper half": "r²SCAN"}, "the_lower_barrier_on_the_curves_is": {"neither, within 0.05 eV or both too high": "HSE06", "the hole's": "DD-r²SCAN and HISS", "the electron's": "r²SCAN"}, "the_electron's_capture_is": {"inverted": "HSE06, DD-r²SCAN, HISS and r²SCAN"}, "the_hole's_capture_is": {"inverted": "HSE06, DD-r²SCAN, HISS and r²SCAN"}, "range_of_λ_among_the_hybrids_as_percent_of_its_mean": 11}, "atoms_in_HSE06": {"orbital_that_takes_the_carrier": "By Löwdin's projections at x = 0.5 and one k-point, which can make like atoms differ, it has 82% on V1 (mostly d), and 1% on the half of the atoms that is furthest from the defect.", "bonds_and_near_distances_that_change_most_Å_from_0_to_-1": ["C1–V1 1.859 → 1.915", "C4–V1 1.928 → 1.980", "C3–V1 1.924 → 1.976", "C2–V1 1.923 → 1.974", "C1–Si1 1.876 → 1.838", "Si2–C1 1.877 → 1.839"], "columns": "atom | place at x = 0, in Å from the defect's middle | move to x = 1, in Å | moments at x = 0 and 1, in μB | Bader charges likewise", "nearest_atoms": ["Ga1 | 0.00 -0.90 1.27 | 0.00 0.03 -0.01 | 0.00 0.00 | 1.33 1.32", "V1 | 0.00 0.90 -1.27 | 0.00 -0.01 0.01 | 0.00 0.95 | 1.74 1.66", "C1 | 0.00 1.04 0.58 | 0.00 0.02 0.06 | 0.00 -0.01 | -2.16 -2.30", "C2 | 1.58 -0.01 -1.87 | 0.03 -0.04 -0.03 | 0.00 0.00 | -2.47 -2.60", "C3 | -1.58 -0.01 -1.87 | -0.03 -0.04 -0.03 | 0.00 0.00 | -2.47 -2.60", "C4 | 0.00 2.73 -1.88 | 0.00 0.04 0.00 | 0.00 0.00 | -2.47 -2.59", "C5 | 1.63 -1.81 0.61 | 0.00 0.00 0.00 | 0.00 0.00 | -2.65 -2.66", "C6 | -1.64 -1.81 0.61 | 0.00 0.00 0.00 | 0.00 0.00 | -2.65 -2.66", "C7 | 0.00 -0.86 3.27 | 0.00 0.00 0.00 | 0.00 0.00 | -2.62 -2.64", "Si1 | -1.56 1.82 1.27 | 0.01 0.00 0.01 | 0.00 0.01 | 2.86 2.86", "Si2 | 1.56 1.82 1.27 | -0.01 0.00 0.01 | 0.00 0.01 | 2.85 2.86"]}, "curves_in_HSE06": {"columns": "x | Q in u½Å | the cell's energy in eV above its own minimum, of Ga_Si–V_Si(0) | of Ga_Si–V_Si(-1). Brackets mark a point that the curve leaves out, as one charge's electrons are changing their state there or before it, and a dash one that wasn't obtained.", "points": ["-2.96 | -1.85 | 2.610 | 4.434", "-2.20 | -1.38 | 1.409 | 2.869", "-1.46 | -0.91 | 0.608 | 1.681", "-0.72 | -0.45 | 0.144 | 0.812", "0.00 | 0.00 | 0.000 | 0.272", "0.25 | 0.16 | 0.017 | 0.152", "0.50 | 0.31 | 0.067 | 0.067", "0.75 | 0.47 | 0.151 | 0.017", "1.00 | 0.63 | 0.266 | 0.000", "1.72 | 1.08 | 0.772 | 0.138", "2.51 | 1.57 | 1.605 | 0.595", "3.33 | 2.08 | 2.758 | 1.394", "4.19 | 2.63 | 4.289 | 2.593"]}, "host_crystal": {"primitive_cell_Å": ["3.0779 0.0000 0.0000", "-1.5390 2.6655 0.0000", "0.0000 0.0000 10.0772"], "supercell_matrix": [[0, 4, 0], [2, -1, -1], [-5, -2, 0]], "nearest_image_Å": 12.3, "means_over_directions_in_r²SCAN": {"optical_permittivity": 6.64, "static_permittivity": 10.0, "mean_longitudinal_optical_phonon_meV": 121}, "masses_of_one_band_and_valley_in_HSE06": {"electron": {"density_of_states": 0.35, "harmonic_mean": 0.34}, "hole": {"density_of_states": 1.6, "harmonic_mean": 0.68}}}, "run_times": ["HSE06 relaxation and search for lower electronic states in our DFT code, 3 runs (160 atoms): 23 to 28 s each on one H100.", "HSE06 in our DFT code: both charges' relaxations, the points of both curves, and the searches for lower electronic states (160 atoms): 231 s on one H100.", "HSE06 relaxation of the perfect supercell, and band edges in the primitive cell, in our DFT code (160 atoms): 12 s on one H200.", "HSE06 electron–phonon couplings with the band edges in our DFT code (160 atoms): 126 s on one H100.", "DD-r²SCAN in our DFT code: both charges' relaxations, the points of both curves, and the searches for lower electronic states (160 atoms): 213 s on one H100.", "DD-r²SCAN relaxation of the perfect supercell, and band edges in the primitive cell, in our DFT code (160 atoms): 15 s on one H100.", "HISS in our DFT code: both charges' relaxations, the points of both curves, and the searches for lower electronic states (160 atoms): 319 s on one H100.", "HISS relaxation of the perfect supercell, and band edges in the primitive cell, in our DFT code (160 atoms): 33 s on one H200.", "r²SCAN in our DFT code: both charges' relaxations, the points of both curves, and the searches for lower electronic states (160 atoms): 976 s on 32 vCPUs (AMD EPYC 9755).", "r²SCAN relaxation of the perfect supercell, and band edges in the primitive cell, in our DFT code (160 atoms): 17 s on 32 vCPUs (AMD EPYC)."]}